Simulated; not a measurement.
{"film": "amorphous TeO₂", "guest": "Zr", "charge": "+4", "method": "Plane-wave PAW DFT in our DFT code, at Γ, in fixed periodic cells with one added atom of the guest. Many starts were proposed by a learned potential, and r²SCAN found every structure here, with a cutoff of 330 eV, coarse grids and a held total spin. Energies are single points at those structures, with a free spin and the program's search for lower electronic states, in r²SCAN, r²SCAN+rVV10 and PBEsol at 570 eV, and in HSE06 and DD-PBE0 at 510 eV. (The cutoffs are smooth, and the program's warnings quote their upper ends, 10% higher.) Another method may prefer another site, spin or path than r²SCAN's. DD-PBE0 is PBE0 with 1/ε∞ of exact exchange, here 0.22. A full shell with a wide gap was tested for a magnetic state only in r²SCAN. There is no spin–orbit coupling, and no thermal or zero-point term. A cell's highest filled and lowest empty Kohn–Sham levels are given where they lie at the guest, shifted for its images, which can put them outside the gap.", "cells": "The film is modelled by 6 periodic cells, with no surface, which were chosen from 8 for a low energy and a wide gap. First the learned potential PET-MAD-S 1.6 quenched them from the melt at a median rate of about 50 K/ps, with springs to keep hot anions from pairing. r²SCAN, in an earlier build of our DFT code, then aged each by keeping whichever of over 100 local disturbances lowered it, and r²SCAN+rVV10 relaxed it to zero stress. This record uses 2 of them.", "check_against_measurements": "This film and charge haven't been checked. In the method's main check, which it missed, singly charged ions' barriers in SiO₂ and As₂Se₃ were about a quarter too low. Six looser comparisons were from 56% too low to 31% too high, and four disputed or doubtful measurements were missed by factors of 2 to 9.", "known_errors": "Cells' barriers scatter by a median 21% of their mean. A missed chain leaves a barrier too high, and a missed site too low. Searched twice as hard from another seed, 11 barriers under 2.8 eV moved by a mean of 7% (37% at worst). Higher ones are usually too high: 11 moved by a mean of 12% (39% at worst), mostly downwards. The RPA, at r²SCAN's structures, differed from 113 full shells' barriers by a mean of 4%, and VASP's r²SCAN from 14 barriers by 1%. In cells four times as large, 9 barriers at charge +1 moved by a mean of 1.4%, and 3 other saddles weren't found again. Real films have rarer and deeper traps, and other defects, than a few small cells do.", "film_alone": {"atoms_in_a_cell": {"O": 68, "Te": 34}, "density_g_per_cm3": 5.61, "r²SCAN_permittivity_at_Γ_as_a_median_of_three_cells": {"static": 24.56, "optical": 4.49}, "gap_at_Γ_eV": {"r²SCAN": 3.12, "r²SCAN+rVV10": 3.09, "PBEsol": 2.74, "HSE06": 3.91, "DD-PBE0": 4.42}}, "definitions": "A cell's barrier is the highest top on the lowest chain of hops found that takes the guest from its lowest site to a site at least 10 Å away, and counts from the lowest site. The search, in r²SCAN, pulled the guest from the low sites in many directions, ran elastic bands between some of them, converged the saddles that mattered, and relaxed to both sides of each. The other methods were run only at the first site and r²SCAN's one or two highest tops, so they can miss their own highest. It's that atom's own barrier, with no field and no other defect. The charge is the whole cell's, and the barrier has no correction for its images. The film's strain energy is that of its atoms as they stand, with the guest taken away, over the untouched film. Its lasting change compares the last site with the first, each emptied and relaxed. Two of the film's atoms count as bonded up to 0.33 Å over their covalent radii's sum, unless both are Si, Ge, B or P and they share two or more N, O or C neighbours. A bond is listed as broken or made only if their distance also changes by over 0.5 Å, and a metal's contacts with metals, Si or Ge aren't listed.", "this_charge's_mean_energy_over_the_stablest_at_mid-gap_eV": {"r²SCAN": 0.0, "HSE06": 0.0}, "mean_barrier_eV": {"r²SCAN": 4.72, "r²SCAN+rVV10": 4.69, "PBEsol": 4.04, "HSE06": 4.57, "DD-PBE0": 4.6}, "methods_spread_percent_of_r²SCAN's": 14, "methods_agree_on_the_cells'_order": true, "rates": {"about": "log₁₀ of the rate a second of such a move, from each method's mean barrier, with an assumed prefactor of 10¹³ a second, no field, and the film and the charge unchanged. An error of 0.2 eV is 1.5 powers of ten at 400 °C.", "100 °C": {"r²SCAN": -50.7, "r²SCAN+rVV10": -50.3, "PBEsol": -41.6, "HSE06": -48.7, "DD-PBE0": -49.1, "r²SCAN's_slowest_and_fastest_cells": [-50.9, -50.6]}, "400 °C": {"r²SCAN": -22.3, "r²SCAN+rVV10": -22.1, "PBEsol": -17.2, "HSE06": -21.2, "DD-PBE0": -21.4, "r²SCAN's_slowest_and_fastest_cells": [-22.4, -22.2]}}, "by_cell": {"cell 1": {"search": "9 paths that a learned potential proposed, 685 pulls (295 of them drawing together atoms of the film that had lost a bond) and 18 bands met 503 sites and 68 converged saddles, in 46,417 force calls, of which the last 5,496 gained little or nothing. It had gone on from a lower site that was found after it first ended.", "barrier_eV": {"r²SCAN": 4.73, "r²SCAN+rVV10": 4.71, "PBEsol": 3.85, "HSE06": 4.41, "DD-PBE0": 4.48}, "r²SCAN": {"lowest_site": {"film's_bonds_changed": {"broken": {"Te–O": 28}, "made": {"Te–O": 23}}, "neighbours_Å": "O 2.03, O 2.15, O 2.16, O 2.17, O 2.19, O 2.23, O 2.23", "guest's_Bader_charge_e": 2.73, "cell's_moment_μB": 0, "film's_strain_energy_eV": 7.01, "atoms_within_3.6_Å_of_the_guest_xyz": "O 1.08 0.22 1.70; O 1.47 1.42 -0.64; O -1.60 -0.24 1.43; O 1.55 -1.42 -0.56; O -1.00 1.92 0.31; O -1.04 -1.95 -0.25; O -0.93 0.01 -2.03; Te -1.73 -1.72 -1.98; Te -2.39 1.47 1.53; Te 3.25 0.98 -0.24; Te 0.39 -0.03 3.45"}, "highest_top": {"distance_from_the_lowest_site_Å": 6.1, "film's_bonds_changed_since_then": {"broken": {"Te–O": 19}, "made": {"Te–O": 25}}, "neighbours_Å": "O 2.05, O 2.08, O 2.09, O 2.14, O 2.17, O 2.36, O 2.95", "guest's_Bader_charge_e": 2.69, "cell's_moment_μB": 0, "film's_strain_energy_eV": 10.2, "atoms_within_3.6_Å_of_the_guest_xyz": "O -0.60 -0.86 -1.76; O 1.24 -1.66 -0.27; O -2.04 -0.19 0.40; O 1.88 1.02 -0.08; O -0.56 2.08 0.21; O 1.02 -0.15 2.13; O -1.00 -2.26 1.61; Te -2.07 -0.09 2.25; Te 0.26 -2.59 -1.78; Te 3.32 -0.47 -0.96; Te 2.74 1.54 1.61"}, "hops": [{"top_eV": 3.47, "top_is": "the highest point of a pull or a band, as no saddle converged", "neighbours_at_the_top_Å": "O 1.92, O 1.97, O 2.08, O 2.08, O 2.23, Te 3.30", "next_site_eV": 2.1, "neighbours_there_Å": "O 1.99, O 2.02, O 2.02, O 2.05, O 2.16", "guest_moves_Å": 3.5, "film's_largest_move_Å": 3.2, "lesser_sites_passed": 1}, {"top_eV": 3.57, "top_is": "the highest point of a pull or a band, as no saddle converged", "neighbours_at_the_top_Å": "O 1.92, O 1.97, O 2.00, O 2.11, O 2.69, O 3.00", "next_site_eV": 2.1, "neighbours_there_Å": "O 1.97, O 1.99, O 2.05, O 2.16, O 2.24, O 2.28", "guest_moves_Å": 1.9, "film's_largest_move_Å": 1.5, "lesser_sites_passed": 4}, {"top_eV": 4.19, "neighbours_at_the_top_Å": "O 2.03, O 2.11, O 2.13, O 2.14, O 2.23, O 2.43, Te 2.81", "next_site_eV": 2.88, "neighbours_there_Å": "O 2.03, O 2.06, O 2.10, O 2.10, O 2.14, O 2.28", "guest_moves_Å": 1.2, "film's_largest_move_Å": 2.6, "lesser_sites_passed": 3}, {"top_eV": 4.73, "neighbours_at_the_top_Å": "O 2.05, O 2.08, O 2.09, O 2.14, O 2.17, O 2.36, O 2.95", "next_site_eV": 2.3, "neighbours_there_Å": "O 2.03, O 2.10, O 2.10, O 2.12, O 2.15, O 2.17", "guest_moves_Å": 3.0, "film's_largest_move_Å": 2.2, "lesser_sites_passed": 5}, {"top_eV": 4.52, "neighbours_at_the_top_Å": "O 2.00, O 2.01, O 2.03, O 2.04, O 2.35, O 2.90", "next_site_eV": 2.12, "neighbours_there_Å": "O 2.00, O 2.04, O 2.06, O 2.06, O 2.06", "guest_moves_Å": 3.7, "film's_largest_move_Å": 2.2, "lesser_sites_passed": 5}, {"top_eV": 3.89, "neighbours_at_the_top_Å": "O 1.95, O 2.04, O 2.04, O 2.08, O 2.20, O 2.69", "next_site_eV": 3.47, "neighbours_there_Å": "O 1.98, O 2.04, O 2.04, O 2.05, O 2.11", "guest_moves_Å": 4.6, "film's_largest_move_Å": 2.9, "lesser_sites_passed": 10}], "film's_bonds_changed_at_the_end": {"broken": {"Te–O": 20}, "made": {"Te–O": 22}}, "lasting_change_in_the_film_eV": 0.82}}, "cell 2": {"search": "291 pulls (101 of them drawing together atoms of the film that had lost a bond) and 7 bands met 251 sites and 3 converged saddles, in 20,153 force calls, of which the last 7,814 gained little or nothing.", "barrier_eV": {"r²SCAN": 4.71, "r²SCAN+rVV10": 4.67, "PBEsol": 4.23, "HSE06": 4.72, "DD-PBE0": 4.71}, "r²SCAN": {"lowest_site": {"film's_bonds_changed": {"broken": {"Te–O": 8}, "made": {"Te–O": 6}}, "neighbours_Å": "O 2.04, O 2.08, O 2.10, O 2.12, O 2.13, O 2.17", "guest's_Bader_charge_e": 2.72, "cell's_moment_μB": 0, "film's_strain_energy_eV": 7.52, "atoms_within_3.6_Å_of_the_guest_xyz": "O -1.94 -0.01 0.63; O 0.89 1.78 0.62; O 1.88 -0.84 -0.40; O 0.50 -0.48 2.00; O -0.11 1.12 -1.81; O -0.95 -1.68 -0.99; Te -2.79 -1.41 -0.40; Te 2.14 0.36 2.41; Te 1.56 2.92 -0.72"}, "highest_top": {"distance_from_the_lowest_site_Å": 4.8, "film's_bonds_changed_since_then": {"broken": {"Te–O": 14}, "made": {"Te–O": 12, "Te–Te": 1}}, "neighbours_Å": "O 2.00, O 2.05, O 2.10, O 2.17, O 2.17, O 2.56, Te 2.83", "guest's_Bader_charge_e": 2.6, "cell's_moment_μB": 0, "film's_strain_energy_eV": 9.49, "atoms_within_3.6_Å_of_the_guest_xyz": "O 0.78 1.01 1.54; O 1.33 0.47 -1.48; O -0.10 -1.58 1.38; O -0.97 1.42 -1.32; O -1.62 0.66 1.30; O -1.07 -1.12 -2.04; Te 0.89 -2.22 -1.51; Te -0.51 0.27 2.86; O -2.78 -1.58 0.17; O 3.24 0.47 0.40; Te 0.95 1.95 -2.66; Te -1.94 2.90 -0.35"}, "hops": [{"top_eV": 4.11, "top_is": "the highest point of a pull or a band, as no saddle converged", "neighbours_at_the_top_Å": "O 1.97, O 1.98, O 2.00, O 2.32, O 2.42, O 2.93", "next_site_eV": 0.72, "neighbours_there_Å": "O 1.97, O 2.10, O 2.11, O 2.12, O 2.19, O 2.27", "guest_moves_Å": 1.3, "film's_largest_move_Å": 3.9, "lesser_sites_passed": 5}, {"top_eV": 2.34, "top_is": "the highest point of a pull or a band, as no saddle converged", "neighbours_at_the_top_Å": "O 1.96, O 2.03, O 2.04, O 2.12, O 2.14", "next_site_eV": 0.96, "neighbours_there_Å": "O 1.98, O 2.02, O 2.09, O 2.13, O 2.18, O 2.33", "guest_moves_Å": 1.1, "film's_largest_move_Å": 1.5}, {"top_eV": 2.58, "top_is": "the highest point of a pull or a band, as no saddle converged", "neighbours_at_the_top_Å": "O 2.02, O 2.03, O 2.05, O 2.08, O 2.25, O 2.86, Te 3.12", "next_site_eV": 1.64, "neighbours_there_Å": "O 2.01, O 2.02, O 2.10, O 2.12, O 2.25, O 2.31", "guest_moves_Å": 0.9, "film's_largest_move_Å": 1.3}, {"top_eV": 4.71, "top_is": "the highest point of a pull or a band, as no saddle converged", "neighbours_at_the_top_Å": "O 2.00, O 2.05, O 2.10, O 2.17, O 2.17, O 2.56, Te 2.83", "next_site_eV": 1.36, "neighbours_there_Å": "O 2.10, O 2.11, O 2.14, O 2.15, O 2.15, O 2.23, O 2.26", "guest_moves_Å": 3.7, "film's_largest_move_Å": 2.6, "lesser_sites_passed": 4}, {"top_eV": 3.75, "neighbours_at_the_top_Å": "O 1.98, O 2.05, O 2.06, O 2.08, O 2.09, O 2.87", "next_site_eV": 2.35, "neighbours_there_Å": "O 2.04, O 2.05, O 2.13, O 2.17, O 2.18, O 2.23, O 2.23", "guest_moves_Å": 2.9, "film's_largest_move_Å": 1.7}, {"top_eV": 4.46, "top_is": "the highest point of a pull or a band, as no saddle converged", "neighbours_at_the_top_Å": "O 2.01, O 2.12, O 2.16, O 2.17, O 2.18, O 2.20, O 2.47", "next_site_eV": 2.9, "neighbours_there_Å": "O 2.02, O 2.06, O 2.06, O 2.08, O 2.23, O 2.26", "guest_moves_Å": 1.7, "film's_largest_move_Å": 1.9, "lesser_sites_passed": 1}], "film's_bonds_changed_at_the_end": {"broken": {"Te–O": 21}, "made": {"Te–O": 21}}, "lasting_change_in_the_film_eV": 0.54}}}, "doubts": ["Some of these results are doubtful; see the notes after them."], "notes_on_the_results": {"doubts": ["The highest top in cell 2 is the highest point of a pull or a band, as no saddle converged, so it's rough."]}, "run_times": ["further relaxations at one charge, in r²SCAN at the searches' cutoff, in our DFT code, 2 runs (103 atoms): 94 to 95 s each on one H100.", "a stretch of the search for hops, in r²SCAN at the searches' cutoff, in our DFT code, 6 runs (103 atoms): 292 to 2,820 s each on one H100.", "searches for saddles and their ends with a learned potential, and not DFT, 6 runs (103 atoms): 410 to 952 s each on one shared H100.", "saddles from proposed paths, in r²SCAN at the searches' cutoff, in our DFT code, 2 runs (103 atoms): 113 to 180 s each on one H100.", "relaxations of the film with the guest taken out, in r²SCAN at the searches' cutoff, in our DFT code, 3 runs (102 atoms): 579 to 1,653 s each on 4 vCPUs (AMD EPYC 9755).", "single points in r²SCAN, with the search for lower states, in our DFT code, 9 runs (102 to 103 atoms): 161 to 857 s each on 8 vCPUs (AMD EPYC 9755).", "single points in r²SCAN, then r²SCAN+rVV10, then PBEsol, with the search for lower states, in our DFT code, 4 runs (103 atoms): 173 to 235 s each on 8 vCPUs (AMD EPYC 9755).", "single points in HSE06, then DD-PBE0, with the search for lower states, in our DFT code, 4 runs (103 atoms): 15 to 19 s each on one H100.", "bands that could complete a lower chain, in r²SCAN at the searches' cutoff, in our DFT code (103 atoms): 29 s on one H100."]}